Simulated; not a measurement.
{"case": "As in place of Si at the interface of MoSi₂(001) on Si(110)", "method": "The results below are calculated by density functional theory, and not measured. Each follows the name of its functional. The learned potential PET-MAD relaxed 236 starting structures. From its lowest and displacements of the best, r²SCAN in our DFT code (PAW, 500 eV, Gaussian smearing of 0.1 eV) relaxed 21 to 0.02 eV/Å on a shifted 3×3 k-mesh, and gave the listed sites' values on 6×5. The slab has a dipole correction. Its two ends are held, at the distance that PET-MAD's relaxation or else the clean cell gave, unless r²SCAN's stress across it was over 0.3 GPa and so reset that. HSE06, also in our DFT code, ran on the whole cell at r²SCAN's structures. Its value is its difference from r²SCAN on 4×3, added to r²SCAN's. Taking that on 3×3 instead moves the energies and shifts that are given by up to 0.03 eV. For 4 of HSE06's sites our DFT code warned that a state with a gap or unpaired electrons might lie lower, which wasn't pursued. Band edges are the bulk crystal's in the same functional, placed in the cell by the potential at its atoms. For the lower density, only each region's lowest site, and any undistorted rival of a distorted one, were relaxed again by r²SCAN in a wider cell, with spin where they had it and values on 3×3. The meshes leave a change of under about 0.03 eV between the densities unresolved. A site has spin only where a moment is given. Nothing has spin–orbit coupling.", "check_against_measurements": "This method failed its check against measurements: r²SCAN missed 14 segregation and partition energies at silicides and germanides by 0.46 eV (root mean square), against 0.28 eV for guessing zero, though nearly all of those rest on one study each and about half weren't at equilibrium. Its shifts at the lowest site missed 22 measured changes in the effective barrier, mostly at unknown densities of dopant, by 0.26 eV, against 0.29 eV for guessing no change, and had the right sign for only 11 of the 15 that were 0.1 eV or more. No measurement tested the segregation energy from the semiconductor's interior, which site is lowest, the barriers themselves, or any value in HSE06 or at the lower density.", "numerical_checks": "In 24 cases at contacts, r²SCAN single points in VASP came within 0.08 eV of our DFT code's for one segregation energy each and any shift, and a finer k-mesh moved those by up to 0.04 eV. A longer search found no lower site for that energy but for a form of Se in Si that only a dense sheet can take. A slab thinner by a fifth moved four dopants' energies at one contact by up to 0.07 eV from the semiconductor's interior and 0.13 eV from the metal's.", "limits": "This is one ordered interface at 0 K, with one dopant atom in each cell. It has no steps, dislocations, vacancies, clusters or second phases, which can dominate a real sample, and nothing tests whether so much of the dopant would dissolve.", "interface": "Calculated figures here are r²SCAN's, unless another method is named. MoSi₂ (C11b, space group I4/mmm, with a = 3.20 and c = 7.82 Å before straining) is laid with its (001) face on Si(110), and its [0 1 0] direction along the semiconductor's [1 −1 1]. The semiconductor has r²SCAN's own lattice, and the contact is strained to fit it, by −1.8% along that direction and +4.1% across it. That leaves it under a mean tension of 3.4 GPa, which a relaxed film lacks. That stress lowers a dopant's energy inside the contact by about 0.11 eV for each 5 Å³ that it adds, and does the opposite for one that shrinks the crystal. This orientation was picked because it fits a small cell, and needn't be the one in which a real film grows. The Si ends in a plane of 4 Si (a whole one has 6). The next plane has 3 Si, and the one over it 6 Mo. The bonds from the semiconductor to the contact, up to 1.2 times the sum of the covalent radii, are 12 Si–Mo of 2.51 to 2.69 Å and 6 Si–Si of 2.34 to 2.65 Å. The slab has 29 Å of the semiconductor under 16 Å of the contact. The contact's far face is held on the strained crystal's sites, and is bare. Hydrogen closes every bond of the semiconductor's far face. The learned potential PET-MAD searched over where each crystal ends and how the two lie, with single atoms of Mo and Si added or removed, and r²SCAN relaxed 5 of its lowest structures. The lowest of those was taken. Short anneals with that potential then found no lower arrangement of the same atoms. The search may have missed a lower structure, and kept only abrupt ones, so any mixing or further reaction of the two crystals is left out. The structure wasn't compared with a measured one.", "definitions": "The segregation energy is that of the cell with As on the lowest site found at the interface, less that with it on the lowest found in one side's interior, both in place of Si. It is negative where the dopant prefers the interface, which reaches from about 3.3 Å under the boundary to 3.4 Å over it. The boundary is the height at which Si, below, meets MoSi₂. The energies in sites count from that lowest site at the interface. Every cell is neutral and has one dopant, so in an interior too the dopants form a sheet. Its carriers can pass to the other side, 1 to 2 nm away, so that reference isn't a bulk crystal's at a set Fermi level. The shift is the doped cell's barrier for electrons less the clean cell's, from the electrostatic potential at the deep atoms of each side, so that it includes any band bending in the first 1 to 2 nm. The barrier for holes changes by as much the other way. A barrier lies between the Fermi level and a band edge of bulk Si, and is negative where the Fermi level is in that band. As was also tried in place of Mo or as an interstitial, with DFT only where the potential put that near the lowest. Sites that replace different atoms are compared at the chemical potentials that the crystals Si and MoSi₂ set.", "warnings": ["In r²SCAN the fit leaves MoSi₂ under a mean tension of 3.4 GPa, which can move a misfitting dopant's energy there by tenths of an eV from a relaxed film's.", "Some of these results are doubtful; see the notes after them."], "dopant_density_in_1e14_per_cm2": 1.59, "segregation_energy_eV": {"from the interior of Si": {"r2SCAN": -0.7, "HSE06": -0.82}, "from the interior of MoSi₂": {"r2SCAN": -0.97, "HSE06": -0.93}}, "electron_barrier_shift_eV": {"r2SCAN": -0.35, "HSE06": -0.38}, "lowest_site_at_the_interface": {"relaxed_in": "r2SCAN", "place": "the second atomic layer of Si", "sort": "in place of Si", "height_over_the_boundary_A": -2.2, "neighbours": "4 Si at 2.43 to 2.46 Å", "replaces_atom": 89}, "partition_energy_eV": {"inside MoSi₂ less inside Si": {"r2SCAN": 0.27, "HSE06": 0.11}}, "barriers_eV": {"r2SCAN": {"clean": {"for electrons": 0.54, "for holes": 0.24}, "doped": {"for electrons": 0.19, "for holes": 0.59}}, "HSE06": {"clean": {"for electrons": 0.7, "for holes": 0.45}, "doped": {"for electrons": 0.32, "for holes": 0.83}}}, "at_a_lower_density_in_r2SCAN": {"dopant_density_in_1e14_per_cm2": 0.8, "segregation_energy_eV": {"from the interior of Si": -0.67, "from the interior of MoSi₂": -0.99}, "electron_barrier_shift_eV": -0.18, "neighbours_at_the_interface": "4 Si at 2.43 to 2.46 Å"}, "sites": [{"relaxed_in": "r2SCAN", "place": "the interior of Si", "sort": "in place of Si", "height_over_the_boundary_A": -15.7, "neighbours": "4 Si at 2.42 to 2.43 Å", "replaces_atom": 45, "counts_as_the_interface": false, "energy_eV": {"r2SCAN": 0.7, "HSE06": 0.82}, "raises_the_upper_ends_levels_against_the_lowers_by_eV": {"r2SCAN": 0.61}}, {"relaxed_in": "r2SCAN", "place": "the fifth atomic layer of Si", "sort": "in place of Si", "height_over_the_boundary_A": -8.1, "neighbours": "4 Si at 2.41 to 2.43 Å", "replaces_atom": 73, "counts_as_the_interface": false, "energy_eV": {"r2SCAN": 0.53}, "raises_the_upper_ends_levels_against_the_lowers_by_eV": {"r2SCAN": 0.54}}, {"relaxed_in": "r2SCAN", "place": "the second atomic layer of Si", "sort": "in place of Si", "height_over_the_boundary_A": -2.5, "neighbours": "4 Si at 2.38 to 2.43 Å", "replaces_atom": 79, "counts_as_the_interface": true, "energy_eV": {"r2SCAN": 0.13}, "electron_barrier_shift_eV": {"r2SCAN": -0.31}}, {"relaxed_in": "r2SCAN", "place": "the second atomic layer of Si", "sort": "in place of Si", "height_over_the_boundary_A": -2.2, "neighbours": "4 Si at 2.43 to 2.46 Å", "replaces_atom": 89, "counts_as_the_interface": true, "energy_eV": {"r2SCAN": 0.0, "HSE06": 0.0}, "electron_barrier_shift_eV": {"r2SCAN": -0.35, "HSE06": -0.38}}, {"relaxed_in": "r2SCAN", "place": "the first atomic layer of Si", "sort": "in place of Si", "height_over_the_boundary_A": -0.6, "neighbours": "3 Si at 2.37 Å and 2 Mo at 2.59 to 2.64 Å", "replaces_atom": 82, "counts_as_the_interface": true, "energy_eV": {"r2SCAN": 0.04, "HSE06": 0.03}, "electron_barrier_shift_eV": {"r2SCAN": -0.07, "HSE06": -0.05}}, {"relaxed_in": "r2SCAN", "place": "the first atomic layer of MoSi₂", "sort": "in place of Si", "height_over_the_boundary_A": 0.1, "neighbours": "2 Si at 2.40 to 2.68 Å and 4 Mo at 2.59 to 2.73 Å", "replaces_atom": 91, "counts_as_the_interface": true, "energy_eV": {"r2SCAN": 0.21}, "electron_barrier_shift_eV": {"r2SCAN": -0.13}}, {"relaxed_in": "r2SCAN", "place": "the interior of MoSi₂", "sort": "in place of Si", "height_over_the_boundary_A": 7.9, "neighbours": "5 Mo at 2.62 to 2.65 Å and 1 Si at 2.63 Å", "replaces_atom": 162, "counts_as_the_interface": false, "energy_eV": {"r2SCAN": 0.97, "HSE06": 0.93}}], "change_in_an_electrons_potential_energy": {"about": "In r²SCAN, with the dopant on that lowest site: the median over the other atoms in slices of 4 Å, against the deep atoms of Si.", "height_over_the_boundary_A": [-29, -26, -22, -19, -15, -10, -6, -2, 2, 6, 11, 14], "eV": [0.0, 0.0, 0.0, 0.0, 0.0, 0.0, -0.01, 0.17, 0.3, 0.33, 0.34, 0.35]}, "structures": {"about": "Cartesian positions in Å, both relaxed in r²SCAN. The doped one has the lowest site at the interface, and began from PET-MAD's relaxed structure. Atoms count from 1.", "cell": [[3.8496, 5.4442, 0.0], [-7.6993, 5.4442, 0.0], [0.0, 0.0, 59.1566]], "boundary_z": 36.88, "held_atoms": [1, 2, 3, 4, 13, 14, 15, 16, 25, 26, 27, 28, 37, 38, 39, 40, 41, 42, 139, 140, 146, 147, 153, 154, 160, 161, 167, 168, 174, 175], "clean": ["Si -1.929 8.173 7.717", "Si -3.854 4.068 7.717", "Si -3.854 5.441 9.626", "Si -1.930 6.800 9.626", "Si -1.930 8.162 11.548", "Si -3.855 4.079 11.548", "Si -3.855 5.440 13.472", "Si -1.930 6.802 13.472", "Si -1.931 8.162 15.397", "Si -3.856 4.079 15.397", "Si -3.856 5.440 17.321", "Si -1.931 6.801 17.321", "Si 1.920 2.729 7.718", "Si -3.854 9.513 7.718", "Si 3.845 5.441 9.627", "Si -5.779 6.801 9.627", "Si 1.920 2.718 11.550", "Si -3.855 9.524 11.550", "Si 3.844 5.440 13.474", "Si -5.780 6.802 13.475", "Si 1.919 2.718 15.400", "Si -3.855 9.524 15.400", "Si 3.843 5.440 17.326", "Si -5.781 6.802 17.327", "Si -1.929 2.729 7.718", "Si -0.005 4.069 7.718", "Si -0.005 5.441 9.627", "Si 1.920 6.801 9.627", "Si -1.930 2.718 11.550", "Si -0.005 4.079 11.550", "Si -0.006 5.440 13.475", "Si 1.919 6.802 13.474", "Si -1.931 2.718 15.400", "Si -0.006 4.079 15.400", "Si -0.007 5.439 17.327", "Si 1.918 6.801 17.326", "H -1.929 7.306 6.500", "H -3.854 4.936 6.500", "H -5.779 7.306 6.501", "H -3.854 10.380 6.501", "H -1.928 1.861 6.502", "H -0.005 4.937 6.502", "Si -1.932 8.162 19.245", "Si -3.857 4.079 19.245", "Si -3.857 5.440 21.168", "Si -1.932 6.801 21.168", "Si -1.932 8.162 23.090", "Si -3.858 4.078 23.090", "Si -3.858 5.441 25.010", "Si -1.933 6.800 25.010", "Si -1.932 8.163 26.928", "Si -3.859 4.078 26.928", "Si 1.918 2.718 19.253", "Si -3.856 9.524 19.252", "Si 3.843 5.441 21.178", "Si -5.781 6.803 21.180", "Si 1.918 2.720 23.109", "Si -3.856 9.526 23.105", "Si 3.845 5.444 25.032", "Si -5.779 6.807 25.038", "Si 1.922 2.727 26.969", "Si -3.851 9.534 26.961", "Si -1.932 2.717 19.252", "Si -0.007 4.079 19.253", "Si -0.008 5.438 21.181", "Si 1.917 6.800 21.178", "Si -1.934 2.715 23.105", "Si -0.009 4.077 23.109", "Si -0.011 5.434 25.038", "Si 1.914 6.797 25.032", "Si -1.941 2.706 26.961", "Si -0.015 4.069 26.969", "Si -3.862 5.448 28.839", "Si -1.931 6.793 28.839", "Si -1.930 8.166 30.740", "Si -3.863 4.074 30.740", "Si -3.856 5.453 32.639", "Si -1.938 6.787 32.639", "Si -1.979 8.250 34.465", "Si -3.817 3.989 34.465", "Si -0.974 8.842 37.241", "Si -2.158 7.004 36.428", "Si 0.004 0.014 28.887", "Si -5.772 6.827 28.908", "Si 1.944 2.757 30.845", "Si -3.827 9.559 30.819", "Si 0.040 0.091 32.716", "Si -5.726 6.874 32.796", "Si 2.008 2.859 34.716", "Si -3.801 9.745 34.688", "Si -5.414 7.836 37.021", "Si -0.020 5.413 28.908", "Si 1.903 6.782 28.887", "Si -1.967 2.681 30.819", "Si -0.039 4.039 30.845", "Si -0.069 5.366 32.796", "Si 1.865 6.705 32.716", "Si -1.995 2.494 34.688", "Si -0.105 3.936 34.716", "Si -0.383 4.403 37.021", "Si -2.190 1.627 36.955", "Mo -5.230 5.653 38.334", "Si -5.141 5.675 40.923", "Si -2.899 6.119 39.509", "Mo -3.545 10.658 42.209", "Si -5.149 5.666 43.488", "Mo -2.556 3.829 38.359", "Si -2.568 3.867 40.921", "Si -0.334 4.302 39.590", "Mo -0.974 8.842 42.215", "Si -2.575 3.848 43.487", "Mo -0.003 2.035 38.322", "Si -0.007 2.038 40.911", "Si -5.464 7.937 39.590", "Mo 1.596 7.025 42.209", "Si -0.013 2.033 43.492", "Mo -3.242 8.410 38.359", "Si -3.230 8.372 40.921", "Si -0.974 8.842 39.658", "Mo -5.474 7.936 42.212", "Si -3.223 8.391 43.487", "Mo -0.568 6.586 38.334", "Si -0.657 6.564 40.923", "Si -2.225 1.585 39.587", "Mo -2.899 6.119 42.192", "Si -0.650 6.572 43.488", "Mo 1.905 4.759 38.322", "Si 1.908 4.757 40.911", "Si -3.573 10.654 39.587", "Mo -0.325 4.303 42.212", "Si 1.914 4.761 43.492", "Si -3.639 5.235 36.429", "Si -3.608 10.611 36.955", "Si -3.542 10.656 44.826", "Mo 1.913 4.758 46.110", "Si 1.913 4.757 48.728", "Si -3.541 10.656 47.395", "Mo -0.332 4.304 50.020", "Si -0.333 4.304 52.657", "Si 1.913 4.757 51.324", "Si -0.974 8.841 44.827", "Mo -3.220 8.387 46.106", "Si -3.220 8.387 48.728", "Si -0.974 8.841 47.394", "Mo -5.466 7.933 50.020", "Si -5.466 7.933 52.657", "Si -3.220 8.387 51.324", "Si 1.593 7.026 44.826", "Mo -0.654 6.573 46.106", "Si -0.654 6.573 48.728", "Si 1.592 7.026 47.395", "Mo -2.899 6.119 50.019", "Si -2.899 6.118 52.657", "Si -0.653 6.572 51.324", "Si -5.467 7.934 44.827", "Mo -0.012 2.036 46.110", "Si -0.012 2.036 48.728", "Si -5.465 7.934 47.395", "Mo 1.592 7.025 50.021", "Si 1.592 7.026 52.657", "Si -0.012 2.035 51.324", "Si -2.899 6.119 44.822", "Mo -5.144 5.665 46.106", "Si -5.145 5.665 48.728", "Si -2.899 6.119 47.393", "Mo -3.541 10.656 50.021", "Si -3.541 10.655 52.657", "Si -5.145 5.665 51.324", "Si -0.331 4.304 44.827", "Mo -2.578 3.851 46.106", "Si -2.578 3.850 48.728", "Si -0.333 4.304 47.395", "Mo -0.974 8.841 50.018", "Si -0.974 8.841 52.657", "Si -2.578 3.850 51.324"], "doped": ["Si -1.929 8.173 7.714", "Si -3.854 4.068 7.714", "Si -3.854 5.441 9.623", "Si -1.930 6.800 9.623", "Si -1.930 8.162 11.545", "Si -3.855 4.078 11.544", "Si -3.856 5.439 13.467", "Si -1.931 6.800 13.467", "Si -1.932 8.161 15.390", "Si -3.856 4.078 15.390", "Si -3.857 5.438 17.314", "Si -1.932 6.799 17.313", "Si 1.920 2.729 7.715", "Si -3.854 9.513 7.715", "Si 3.845 5.441 9.624", "Si -5.779 6.801 9.624", "Si 1.919 2.718 11.546", "Si -3.855 9.523 11.546", "Si 3.843 5.439 13.470", "Si -5.780 6.801 13.470", "Si 1.918 2.717 15.395", "Si -3.856 9.522 15.394", "Si 3.842 5.438 17.319", "Si -5.782 6.800 17.319", "Si -1.929 2.729 7.715", "Si -0.005 4.069 7.715", "Si -0.005 5.441 9.624", "Si 1.920 6.801 9.624", "Si -1.930 2.718 11.546", "Si -0.005 4.079 11.546", "Si -0.006 5.439 13.470", "Si 1.919 6.800 13.469", "Si -1.932 2.716 15.394", "Si -0.007 4.078 15.394", "Si -0.007 5.438 17.320", "Si 1.918 6.799 17.319", "H -1.929 7.306 6.497", "H -3.854 4.936 6.497", "H -5.779 7.306 6.498", "H -3.854 10.380 6.498", "H -1.928 1.861 6.499", "H -0.005 4.937 6.499", "Si -1.933 8.160 19.236", "Si -3.858 4.077 19.236", "Si -3.858 5.438 21.158", "Si -1.933 6.798 21.158", "Si -1.934 8.159 23.078", "Si -3.859 4.075 23.078", "Si -3.859 5.437 24.998", "Si -1.934 6.796 24.996", "Si -1.933 8.159 26.912", "Si -3.860 4.073 26.913", "Si 1.917 2.716 19.245", "Si -3.857 9.522 19.244", "Si 3.841 5.438 21.169", "Si -5.782 6.800 21.171", "Si 1.917 2.716 23.099", "Si -3.857 9.522 23.095", "Si 3.842 5.440 25.021", "Si -5.781 6.802 25.027", "Si 1.920 2.723 26.956", "Si -3.852 9.529 26.949", "Si -1.933 2.715 19.244", "Si -0.008 4.077 19.245", "Si -0.009 5.435 21.172", "Si 1.916 6.798 21.169", "Si -1.936 2.712 23.095", "Si -0.010 4.074 23.099", "Si -0.013 5.430 25.028", "Si 1.912 6.793 25.021", "Si -1.942 2.702 26.950", "Si -0.017 4.065 26.957", "Si -3.861 5.441 28.825", "Si -1.932 6.790 28.822", "Si -1.924 8.155 30.723", "Si -3.868 4.072 30.723", "Si -3.838 5.433 32.634", "Si -1.935 6.784 32.623", "Si -1.957 8.228 34.451", "Si -3.816 3.987 34.463", "Si -0.970 8.843 37.244", "Si -2.169 7.023 36.431", "Si 0.000 0.008 28.877", "Si -5.773 6.816 28.891", "Si 1.937 2.760 30.820", "Si -3.821 9.548 30.806", "Si 0.011 0.073 32.709", "Si -5.731 6.827 32.729", "As 2.009 2.846 34.706", "Si -3.742 9.753 34.696", "Si -5.424 7.904 37.113", "Si -0.023 5.410 28.895", "Si 1.900 6.779 28.877", "Si -1.971 2.677 30.808", "Si -0.045 4.038 30.833", "Si -0.063 5.362 32.783", "Si 1.858 6.715 32.714", "Si -2.003 2.481 34.702", "Si -0.147 3.965 34.730", "Si -0.372 4.395 37.046", "Si -2.186 1.618 36.967", "Mo -5.237 5.663 38.318", "Si -5.139 5.674 40.925", "Si -2.896 6.120 39.507", "Mo -3.542 10.663 42.212", "Si -5.148 5.669 43.492", "Mo -2.551 3.833 38.360", "Si -2.569 3.870 40.926", "Si -0.333 4.302 39.600", "Mo -0.974 8.844 42.215", "Si -2.575 3.851 43.490", "Mo -0.001 2.027 38.326", "Si -0.011 2.038 40.919", "Si -5.461 7.947 39.623", "Mo 1.595 7.025 42.213", "Si -0.013 2.036 43.496", "Mo -3.238 8.410 38.361", "Si -3.224 8.374 40.928", "Si -0.973 8.844 39.659", "Mo -5.472 7.936 42.216", "Si -3.222 8.392 43.491", "Mo -0.571 6.588 38.333", "Si -0.657 6.567 40.925", "Si -2.234 1.595 39.593", "Mo -2.899 6.122 42.195", "Si -0.650 6.573 43.491", "Mo 1.907 4.768 38.322", "Si 1.908 4.764 40.920", "Si -3.573 10.644 39.595", "Mo -0.325 4.306 42.218", "Si 1.915 4.762 43.496", "Si -3.618 5.215 36.433", "Si -3.636 10.589 36.967", "Si -3.540 10.658 44.829", "Mo 1.914 4.759 46.113", "Si 1.913 4.758 48.730", "Si -3.541 10.657 47.397", "Mo -0.332 4.305 50.022", "Si -0.333 4.304 52.657", "Si 1.913 4.757 51.324", "Si -0.974 8.843 44.831", "Mo -3.220 8.388 46.108", "Si -3.220 8.388 48.730", "Si -0.974 8.842 47.397", "Mo -5.466 7.933 50.021", "Si -5.466 7.933 52.657", "Si -3.220 8.387 51.324", "Si 1.593 7.028 44.830", "Mo -0.654 6.574 46.109", "Si -0.653 6.573 48.730", "Si 1.592 7.027 47.397", "Mo -2.899 6.119 50.021", "Si -2.899 6.118 52.657", "Si -0.653 6.572 51.324", "Si -5.467 7.936 44.831", "Mo -0.012 2.037 46.113", "Si -0.012 2.036 48.730", "Si -5.465 7.935 47.397", "Mo 1.593 7.026 50.022", "Si 1.592 7.026 52.657", "Si -0.012 2.035 51.324", "Si -2.899 6.121 44.825", "Mo -5.144 5.667 46.108", "Si -5.144 5.665 48.730", "Si -2.899 6.120 47.396", "Mo -3.541 10.657 50.022", "Si -3.541 10.655 52.657", "Si -5.145 5.665 51.324", "Si -0.331 4.305 44.830", "Mo -2.578 3.852 46.108", "Si -2.578 3.851 48.730", "Si -0.332 4.305 47.397", "Mo -0.974 8.841 50.019", "Si -0.974 8.841 52.657", "Si -2.578 3.850 51.324"]}, "notes_on_the_results": {"warnings": ["In r²SCAN a site in the first atomic layer of Si is only 0.04 eV over the interface's lowest and gives a shift of −0.07 eV, so the shift hangs on which is taken.", "In r²SCAN a site about halfway to the interior of Si differs from the like site there by −0.17 eV, so that reference depends on its depth or its neighbours."]}, "run_times": ["r²SCAN relaxation in our DFT code, 26 runs (175 to 350 atoms): 175 to 544 s each on 16 vCPUs (AMD EPYC).", "search of the dopant's sites with the learned potential PET-MAD (175 atoms): 476 s on 16 vCPUs (Intel Xeon).", "r²SCAN single point in our DFT code, 22 runs (2 to 175 atoms): 3 to 669 s each on 16 vCPUs (AMD EPYC).", "HSE06 single point in our DFT code, 10 runs (175 atoms): 222 to 454 s each on 32 vCPUs (AMD EPYC).", "r²SCAN single point in our DFT code, 4 runs (350 atoms): 245 to 412 s each on 32 vCPUs (AMD EPYC).", "r²SCAN band edges of a bulk crystal in our DFT code, 2 runs (2 atoms): 5 s each on 16 vCPUs (AMD EPYC).", "HSE06 band edges of a bulk crystal in our DFT code (2 atoms): 7 s on 16 vCPUs (AMD EPYC)."]}